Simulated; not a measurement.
{"formula": "MoO3", "space_group": "P2_1/m", "property": "point defect", "of": {"defect": "interstitial Mo"}, "method": {"name": "r²SCAN+rVV10 supercell at one k-point, searched from several starting structures in PBEsol, corrected for its size, and set against HSE06's band edges", "program": "VASP 6.6.1, with our DFT code for the band edges and the permittivity, and pydefect 0.10.1 for the correction", "known_error": "This sort of defect wasn't checked systematically, but donors' levels deeper than 0.1 eV were 0.4 eV from measured ones on average, and anion vacancies' 0.6 eV; formation energies were 0.5 eV off for Schottky and Frenkel pairs, nearly all in halides, and a like calculation of neutral oxygen vacancies was 0.8 eV off."}, "notes": ["Charges from +6 to −2 were calculated, in a supercell of 72 atoms whose images lie 9.6 Å apart. There, at one mean-value k-point, away from Γ, VASP relaxed 51 defect structures with PBEsol, and then, with r²SCAN+rVV10, the best at each charge that the defect held. A relaxation stops, often at its first step in the second functional, once it is predicted to gain under 4 meV more in the first or 8 meV in the second, and that gain is counted. One that runs out of steps may have up to 50 meV left. The size correction (after Kumagai and Oba) uses a static permittivity of 6 to 29 by axis.", "The remaining notes are on the crystal's structure and ground state.", "The gap in r²SCAN+rVV10 is typically 20 to 30% too narrow, by our tests."], "caution": "Some of these results are doubtful; see the notes after them.", "structure": {"cell": {"a": 3.906, "b": 3.677, "c": 7.076, "beta": 103.56}, "sites": [["Mo", "2e", 0.1672, 0.25, 0.2102], ["O", "2e", 0.2275, 0.25, 0.4517], ["O", "2e", 0.5961, 0.25, 0.1778], ["O", "2e", 0.9438, 0.25, 0.8674]], "relaxed_in": "r²SCAN+rVV10", "starting_structure": "a calculated one from the Materials Project"}, "values": {"host_band_gap_eV": 3.29, "further_charges_may_be_stable": true, "growth_for_these_energies": {"chemical_potentials_from_elements_at_0_K_eV": {"Mo": -5.86}, "in_equilibrium_with": ["solid Mo₉O₂₆ from the Materials Project"]}, "unpaired_electrons": {"+6": 0, "+5": 1, "+4": 0, "+3": 1, "+1": 1, "0": 0, "-1": 1, "-2": 0}}, "ground_state": {"method": "r²SCAN+rVV10", "program": "our DFT code", "energy_above_hull_meV_per_atom": 24, "magnetic_order": "none"}, "notes_on_the_results": {"notes": ["Aligned by the mean electrostatic potential, HSE06's valence-band top lies 0.65 eV below r²SCAN+rVV10's, and its conduction-band bottom 0.30 eV above r²SCAN+rVV10's, whose gap is 2.33 eV with the supercell's settings. Unless it is said below, a deep level stays put while those edges move, so its depth changes by that edge's shift.", "With r²SCAN+rVV10, VASP also ran the states that are stable or nearly so in a larger supercell, of 144 atoms whose images lie 12.2 Å apart, but at a charge of −2, a carrier that was held in the first cell didn't stay localised there. So they all keep the first cell's energies, of which that state's is less sure than usual.", "The level (+3/+1) takes more than one electron at once, but there the charge +2 lies 0.08 eV higher, so near that a negative U isn't shown. It isn't clear whether one of its orbitals shifts with a band edge from r²SCAN to HSE06, which leaves its donor level and its acceptor level unsettled.", "At a charge of +4, it has 5 O at 1.83 to 2.12 Å. At a charge of +3, with one unpaired electron and 67% of the atoms' spin on two Mo, it has 5 O at 1.82 to 2.13 Å. At a charge of +5, with one unpaired electron and 68% of the atoms' spin on two Mo, it has 5 O at 1.78 to 1.96 Å. At a charge of +6, it has 5 O at 1.78 to 2.04 Å. At a charge of +1, with one unpaired electron and 60% of the atoms' spin on two Mo, it has 5 O at 1.88 to 2.07 Å.", "By these energies the crystal can't form from O₂ at 1000 K and 1 bar (−1.10 eV for O), so the growth that needs the least of that gas is taken, whether or not it is the best. From its element at 0 K, whatever else that would form, it costs 5.86 eV less.", "At a charge of +4 the defect can capture an electron from the conduction-band bottom, which frees 1.79 eV. The atoms then move, by 1.3 amu^½ Å in mass-weighted distance, and give 0.41 eV to phonons, so the emission peaks at 1.38 eV. Of that relaxation, 0.13 eV is the correction for the cell's size, mostly for the ions' polarisation beyond it. The motion and its forces are only those within the cell. By the forces that set off that motion, the phonons' mean energy is 75 meV, and so the Huang–Rhys factor is 5.5. That makes the band 0.41 eV wide at half its height in the cold, and 0.44 eV at 300 K. The two states' parabolas cross 1.2 eV up, which is the classical barrier to capture without light. Any error in HSE06's gap passes into these energies. Stiff modes rule the phonons' mean energy, so the Huang–Rhys factor is a lower bound. In our tests in GaN, this method's emission peaks were 0.15 to 0.9 eV too low.", "Where Mo has a partly filled d or f shell, its levels are less sure, since r²SCAN misplaces such a shell. That near the conduction-band bottom, and at so high a charge, (−1/−2) may not lie in the gap at all, given the error of the correction for the cell's size. At a charge of +6 the correction for the cell's size is 5.6 eV. It takes the charge as a point, and hasn't been tested here at so high a charge, so what rests on that state is less sure than usual.", "These numbers aren't settled, and are only for information. With the Fermi level at the valence-band top, the formation energy came out at 5.09 eV at a charge of 0. Counted from the valence-band top, the runs put the level (+1/0) at 2.73 eV and the level (0/−1) at 2.94 eV.", "With the Fermi level less than 0.99 eV above the valence-band top its energy is below zero, so it would form until it had pushed the Fermi level back.", "The size correction reaches 5.6 eV, so the energy at a charge of +6, +5, +4 and +3 is less sure. The level (−1/−2) lies inside r²SCAN's own conduction band, and would leave the gap if it moved with that edge to HSE06's. The charge +4 is stable by only 0.05 eV, which is within this method's error, so it may not be stable at all. Its structure at a charge of 0, −1 and −2 isn't described here, and may differ by bonds that are broken or made. Each charge's spin was chosen in PBEsol, at a k-point that splits degenerate levels, so a higher one may be the true one. Only its likeliest places were calculated, so a lower one may have been missed. Only the nearest neighbours are listed, so longer bonds may be left out. In such a compound of Mo, HSE06's gap may be too wide as well as too narrow, and the levels' depths err with it. The edges' error also passes into the formation energies of charged states, and of those with a shallow or localised carrier.", "The remaining notes are on the crystal's structure and ground state.", "The crystal lies 24 meV per atom above another structure of this formula, in space group P2_1/c."]}, "run_times": {"this_property": ["Our DFT code, r²SCAN single point, 2 runs (8 atoms): 6 s (90 k-points) and 10 s (384 k-points) on 4 vCPUs (AMD EPYC).", "Our DFT code, r²SCAN single point with band energies, 4 runs (8 atoms): from 7 s (90 k-points, bands at 32 k-points) to 10 s (192 k-points, bands at 4 k-points) on 4 vCPUs (AMD EPYC), summing to 33 s.", "Our DFT code, HSE06 single point with band energies (8 atoms, 90 k-points, bands at 7 k-points): 35 s on 16 vCPUs (AMD EPYC).", "Our DFT code, r²SCAN DFPT Γ-point phonons, permittivity and Born charges with their ground state (8 atoms, 90 k-points, further k-points of its own for the field's response): 23 s on 4 vCPUs (Intel Xeon 6975P-C).", "pydefect, finite-size charge corrections, 61 runs: 1 to 3 s each on 4 vCPUs, summing to 2.3 min.", "Its runs, timed or not, include those on the perfect crystal, and any on an element, but not those behind its hull of competing phases."]}}